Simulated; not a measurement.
{"formula": "ScZrAs2", "space_group": "I4_1/amd", "property": "orbital make-up of the electronic states", "method": {"name": "r²SCAN, with Löwdin's projections of the states", "program": "our DFT code", "known_error": "In our tests on 61 crystals, our DFT code and VASP agreed within 0.05 eV on a centre and 1 point on a share nine times in ten, but another choice of orbitals often changes a share by 10 to 60% of itself, and typically moves a centre by 0.1 eV, or by 0.3 for an early metal's d and 0.7 for a metal's p."}, "notes": ["Our DFT code projects the states on free atoms' orbitals, made orthogonal by Löwdin's method, and our own script averages over energy, so counts and shares are approximate.", "A shell's centre is the mean energy of the middle 80% of its filled states, over all its element's atoms, and its marks are the means around their 10% and 90% points. Its count includes its share of the bonds, so a formally empty shell has one too.", "Energies are from the Fermi level, and states are counted down to −17 eV. A shell may have gaps between its marks, so its centre is a mean and needn't be a level. Weight in a distant band can pull a mark far out, and the centre too.", "Densities of states are of both spins, and are converged to about 5%, except beside narrow peaks and in dips. Those at the Fermi level are averaged over about 0.1 eV, so beside a steep edge they take in its tail.", "The rest of the states lies in shells that aren't named, such as most elements' outer s, or in no orbital, as between the atoms. Most metals' empty p shells aren't projected on, so their neighbours' counts and shares take in part of that weight.", "The d shell of Sc is wide enough to take in part of the neighbours' states, so its weight in the filled states and at the Fermi level can be too high."], "structure": {"origin_choice": 2, "cell": {"a": 5.451, "c": 10.944}, "sites": [["Sc", "4a", 0, 0.75, 0.125], ["Zr", "4b", 0, 0.25, 0.375], ["As", "8e", 0, 0.25, 0.1235]], "relaxed_in": "r²SCAN", "starting_structure": "a calculated one, made by putting other elements into a structure from the Materials Project or the Crystallography Open Database and relaxing it with the learned potential PET-OMat"}, "values": {"filled_shells": {"Sc 3d": {"electrons_per_atom": 1.9, "centre_eV": -3.08, "lower_mark_eV": null, "upper_mark_eV": -0.8}, "Zr 4d": {"electrons_per_atom": 3.0, "centre_eV": null, "lower_mark_eV": null, "upper_mark_eV": -0.5}, "As 4s": {"electrons_per_atom": 1.5, "centre_eV": -11.61, "lower_mark_eV": -12.3, "upper_mark_eV": -10.6}, "As 4p": {"electrons_per_atom": 3.9, "centre_eV": -3.61, "lower_mark_eV": -5.2, "upper_mark_eV": -2.1}}, "states_at_the_fermi_level_per_eV_per_atom": 0.4, "mean_states_per_eV_per_atom_in_ranges_from_the_fermi_level": {"−1.5 to 0 eV": 0.19, "−0.3 to 0 eV": 0.35, "0 to 0.3 eV": 0.38, "0 to 1.5 eV": 0.67}, "shares_at_the_fermi_level_percent": {"Zr 4d": 57, "Sc 3d": 25, "As 4p": 14, "As 4s": 1, "the rest": 4}, "states_at_the_fermi_level_per_eV_per_atom_of_its_element": {"Sc 3d": 0.39, "Zr 4d": 0.9, "As 4s": 0.005, "As 4p": 0.11}}, "ground_state": {"method": "r²SCAN", "program": "our DFT code", "energy_above_hull_meV_per_atom": 12, "magnetic_order": "none"}, "notes_on_the_results": {"notes": ["Part of Zr 4d lies far down, among the s bands, which pull its lower mark down to −8.2 eV, and can pull its centre too, which comes out at −3.30 eV, so neither is given as a value.", "Part of Sc 3d lies far down, among the s bands, which pull its lower mark down to −8.0 eV, so that isn't given as a value.", "Within 1.5 eV of the Fermi level the density of states, per eV and atom and averaged over about 0.1 eV, is highest (1.06) at the upper end of that range. Within 1.5 eV of the Fermi level it is lowest (0.11) at −1.20 eV."]}, "run_times": {"this_property": ["Our DFT code, r²SCAN single point with density of states (8 atoms, 7×7×7 k-mesh, 14×14×14 k-mesh for the density of states): 9 s on 16 vCPUs (AMD EPYC)."]}}